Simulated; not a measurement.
{"formula": "LiHF2", "space_group": "R-3m", "property": "Seebeck coefficient against doping and temperature", "of": {"carriers": "holes"}, "method": {"name": "Boltzmann equation at a constant relaxation time, on HSE06's bands with spin–orbit coupling", "program": "The DFT code and BoltzTraP2 26.3.1", "known_error": "In our only tests with gaps over 1 eV in r²SCAN, on three oxides and TiCoSb, whose gaps reach 2.2 eV, it fell short of all 14 measured coefficients, typically by a third. Our tests had bands that were fitted to HSE06's levels at fewer k-points."}, "notes": ["Each mass is that of one parabolic band with as many holes and the same conductivity or Seebeck coefficient.", "The values without an axis are for grains of all orientations side by side.", "While one sign of carrier conducts, the coefficient depends on how the relaxation time changes with energy, and not on its length. The second set of values has scattering in proportion to the density of states, which in doped crystals missed measurements by more, nearly always falling short, and sometimes had the wrong sign.", "Doping only moves the Fermi level in the static crystal's bands, which is crude at 10²¹ per cm³. Phonon drag and polarons are left out, and whether the crystal can be so doped or so heated isn't calculated.", "The remaining notes are on the crystal's structure and ground state.", "The gap of a halide in r²SCAN is typically 25 to 35% too narrow, by our tests."], "caution": "Some of these results are doubtful; see the notes after them.", "structure": {"cell": {"a": 2.959, "c": 13.106}, "sites": [["Li", "3a", 0, 0, 0], ["H", "3b", 0, 0, 0.5], ["F", "6c", 0, 0, 0.4134]], "relaxed_in": "r²SCAN", "starting_structure": "a calculated one from the Materials Project"}, "values": {"net_doping_per_cm3": [1e+18, 1e+19, 1e+20, 1e+21], "seebeck_coefficient_microvolt_per_K": {"300 K": [844, 645, 447, 251], "600 K": [911, 713, 515, 317], "900 K": [949, 751, 552, 354]}, "seebeck_coefficient_with_scattering_by_density_of_states_microvolt_per_K": {"300 K": [770, 572, 377, 200], "600 K": [865, 666, 468, 273], "900 K": [913, 714, 516, 319]}, "seebeck_coefficient_by_axis_microvolt_per_K": {"a": {"300 K": [826, 627, 430, 240], "600 K": [914, 716, 518, 321], "900 K": [955, 757, 558, 361]}, "c": {"300 K": [859, 660, 462, 260], "600 K": [909, 711, 512, 313], "900 K": [944, 746, 547, 349]}}, "conductivity_over_relaxation_time_1e18_per_ohm_m_s": {"300 K": [0.0075, 0.075, 0.75, 7.8], "600 K": [0.0071, 0.071, 0.71, 7.1], "900 K": [0.0062, 0.062, 0.62, 6.1]}, "conductivity_over_relaxation_time_by_axis_1e18_per_ohm_m_s": {"a": {"300 K": [0.0051, 0.051, 0.51, 5.0], "600 K": [0.0046, 0.046, 0.46, 4.6], "900 K": [0.0041, 0.041, 0.41, 4.1]}, "c": {"300 K": [0.012, 0.12, 1.2, 13], "600 K": [0.012, 0.12, 1.2, 12], "900 K": [0.01, 0.1, 1.0, 10]}}, "fermi_level_below_the_valence_band_top_eV": {"300 K": [-0.17, -0.11, -0.05, 0.01], "600 K": [-0.41, -0.29, -0.17, -0.05], "900 K": [-0.68, -0.5, -0.32, -0.14]}, "conductivity_mass_in_electron_masses": {"300 K": [3.8, 3.8, 3.7, 3.6], "600 K": [3.9, 3.9, 3.9, 4.0], "900 K": [4.5, 4.5, 4.5, 4.6]}, "seebeck_mass_in_electron_masses": {"300 K": [15, 15, 15, 15], "600 K": [13, 13, 13, 13], "900 K": [11, 11, 11, 11]}, "highest_power_factor_over_relaxation_time_1e10_W_per_m_K2_s": {"300 K": 49, "600 K": 71, "900 K": 77}, "doping_at_that_power_factor_per_cm3": {"300 K": 1e+21, "600 K": 1e+21, "900 K": 1e+21}, "seebeck_coefficient_at_that_power_factor_microvolt_per_K": {"300 K": 251, "600 K": 317, "900 K": 354}, "gap_of_these_bands_eV": 10.66}, "ground_state": {"method": "r²SCAN", "program": "dft", "energy_above_hull_meV_per_atom": 0, "magnetic_order": "none"}, "notes_on_the_results": {"notes": ["HSE06's levels were calculated at every k-point. A rough fit to them, from r²SCAN's bands, served only to choose the first of those k-points.", "The bands have a gap of 10.66 eV, against a gap of 9.14 eV in r²SCAN with spin–orbit coupling.", "Within 0.3 eV of their top, the valence bands have maxima at the zone-boundary point k = (0, 0, 1.5) (one valley), at a point near k = (0, 0.11, 0.01) (one valley, 0.04 eV lower), at the zone-boundary point k = (0, 0, 1.5) (one valley, 0.05 eV lower), at a point near k = (0, 0.09, 0.28) (6 valleys, 0.17 eV lower) and further off at other points. Here k is in the reciprocal axes of the conventional cell. Valleys with a barrier of under 15 meV between them count as one. Where two bands cross, the interpolation can make the crossing look like a valley.", "The sums count the calculated bands' states within 1.2 eV of the band edges, with BoltzTraP2's limit on the Fermi function's argument (fd._FD_XMAX) set to 60. For the second set, our script finds the mean squared velocity at each energy in bins of 0.005 meV, on up to eight randomly shifted k-meshes.", "BoltzTraP2 interpolated the bands from 367 k-points that symmetry leaves distinct, and misses further points near the edges by about 2 meV. As a check, the sums were repeated with those further points in the interpolation, with other random shifts. That changes the given tables of Seebeck coefficients and conductivities by 1% or less, with a coefficient's size taken as at least 86 μV/K and at most 500.", "The highest power factor is sought among the dopings of 10¹⁷ to 10²¹ per cm³ that give the coefficient the carriers' own sign, and leave the Fermi level within 0.5 eV of the gap. At 300, 600 and 900 K it is still rising at one of those limits."]}, "run_times": {"this_property": ["r²SCAN+SOC single point with band energies, 6 runs (4 atoms, 256 k-points): from 5 s (bands at 3 k-points) to 10 s (bands at 209 k-points) on 4 vCPUs (AMD EPYC), summing to 45 s.", "Gaussian-process model of a hybrid's correction to the bands, 4 runs: 1 to 2 s each on 4 vCPUs (AMD EPYC), summing to 7 s.", "HSE06+SOC single point with band energies, 3 runs (4 atoms, 196 k-points, light settings): from 14 s (bands at 28 k-points) to 14 s (bands at 20 k-points) on 16 vCPUs (AMD EPYC), summing to 42 s.", "HSE06+SOC single point with band energies (4 atoms, 196 k-points, bands at 501 k-points, light settings): 1.9 min on 16 vCPUs (Intel Xeon).", "BoltzTraP2, band interpolation and Boltzmann transport, 2 runs (4 atoms, 6 bands): 36 s (367 irreducible k-points) and 49 s (407 irreducible k-points) on 4 vCPUs.", "BoltzTraP2, band interpolation and search for valleys (4 atoms, 6 bands, 367 irreducible k-points): 11 s on 4 vCPUs (Intel Xeon).", "Together these used 51 vCPU-minutes."]}}